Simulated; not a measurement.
{"formula": "GaN", "space_group": "P6_3mc", "property": "Seebeck coefficient against doping and temperature", "of": {"carriers": "electrons"}, "method": {"name": "Boltzmann equation at a constant relaxation time, on HSE06's bands with spin–orbit coupling, as our own script fitted them to its levels and r²SCAN's", "program": "The DFT code and BoltzTraP2 26.3.1", "known_error": "In our only tests with gaps over 1 eV in r²SCAN, on three oxides and TiCoSb, whose gaps reach 2.2 eV, it fell short of all 14 measured coefficients, typically by a third."}, "notes": ["BoltzTraP2 interpolated the bands from 115 k-points that symmetry leaves distinct, and misses further points near the edges by about 1 meV.", "Each mass is that of one parabolic band with as many electrons and the same conductivity or Seebeck coefficient.", "The values without an axis are for grains of all orientations side by side.", "While one sign of carrier conducts, the coefficient depends on how the relaxation time changes with energy, and not on its length. The second set of values has scattering in proportion to the density of states, which in doped crystals missed measurements by more, nearly always falling short, and sometimes had the wrong sign.", "The highest power factor is sought among the dopings of 10¹⁷ to 10²¹ per cm³ that give the coefficient the carriers' own sign, and leave the Fermi level within 0.5 eV of the gap.", "Doping only moves the Fermi level in the static crystal's bands, which is crude at 10²¹ per cm³. Phonon drag and polarons are left out, and whether the crystal can be so doped or so heated isn't calculated.", "The remaining notes are on the crystal's structure and ground state.", "The gap in r²SCAN is typically 20 to 30% too narrow, by our tests."], "caution": "Some of these results are doubtful; see the notes after them.", "values": {"net_doping_per_cm3": [1e+18, 1e+19, 1e+20, 1e+21], "seebeck_coefficient_microvolt_per_K": {"300 K": [-291, -119, -31, null], "600 K": [-381, -193, -61, null], "900 K": [-435, -243, -89, null]}, "seebeck_coefficient_with_scattering_by_density_of_states_microvolt_per_K": {"300 K": [-243, -84, -15, null], "600 K": [-330, -147, -31, null], "900 K": [-382, -192, -49, null]}, "seebeck_coefficient_by_axis_microvolt_per_K": {"a": {"300 K": [-291, -119, -31, null], "600 K": [-381, -193, -61, null], "900 K": [-435, -243, -89, null]}, "c": {"300 K": [-291, -119, -31, null], "600 K": [-381, -193, -61, null], "900 K": [-435, -243, -89, null]}}, "conductivity_over_relaxation_time_1e18_per_ohm_m_s": {"300 K": [0.13, 1.3, 11, null], "600 K": [0.13, 1.3, 11, null], "900 K": [0.12, 1.2, 11, null]}, "conductivity_over_relaxation_time_by_axis_1e18_per_ohm_m_s": {"a": {"300 K": [0.13, 1.3, 11, null], "600 K": [0.12, 1.2, 11, null], "900 K": [0.12, 1.2, 10, null]}, "c": {"300 K": [0.14, 1.4, 12, null], "600 K": [0.14, 1.3, 12, null], "900 K": [0.13, 1.3, 12, null]}}, "fermi_level_above_the_conduction_band_bottom_eV": {"300 K": [-0.02, 0.07, 0.34, null], "600 K": [-0.1, 0.04, 0.34, null], "900 K": [-0.2, 0.0, 0.32, null]}, "conductivity_mass_in_electron_masses": {"300 K": [0.21, 0.22, 0.25, null], "600 K": [0.22, 0.22, 0.26, null], "900 K": [0.23, 0.23, 0.26, null]}, "seebeck_mass_in_electron_masses": {"300 K": [0.2, 0.21, 0.22, null], "600 K": [0.21, 0.21, 0.22, null], "900 K": [0.21, 0.21, 0.23, null]}, "highest_power_factor_over_relaxation_time_1e10_W_per_m_K2_s": {"300 K": 1.8, "600 K": 5.1, "900 K": 9.2}, "doping_at_that_power_factor_per_cm3": {"300 K": 8e+18, "600 K": 2e+19, "900 K": 4e+19}, "seebeck_coefficient_at_that_power_factor_microvolt_per_K": {"300 K": -131, "600 K": -136, "900 K": -134}, "gap_of_these_bands_eV": 3.19}, "structure": {"cell": {"a": 3.183, "c": 5.183}, "sites": [["Ga", "2b", "1/3", "2/3", 0], ["N", "2b", "1/3", "2/3", 0.3769]], "relaxed_in": "r²SCAN", "starting_structure": "a calculated one from the Materials Project"}, "ground_state": {"method": "r²SCAN", "program": "dft", "energy_above_hull_meV_per_atom": 0, "magnetic_order": "none"}, "notes_on_the_results": {"notes": ["The bands are r²SCAN's, corrected by a fit to HSE06's own levels at 69 k-points. Near the edges the fit misses a point that is left out of it by about 2 meV, on average.", "The bands have a gap of 3.19 eV, against a gap of 2.35 eV in r²SCAN with spin–orbit coupling.", "Within 0.3 eV of their bottom, the conduction bands have minima at Γ (one valley).", "A null Seebeck coefficient at one doping is where the Fermi level would lie over 0.5 eV beyond the gap, which wasn't calculated."]}, "run_times": {"this_property": ["r²SCAN+SOC single point with band energies, 5 runs (4 atoms, 245 k-points): from 7 s (bands at 9 k-points) to 16 s (bands at 50 k-points) on 4 vCPUs, summing to 57 s.", "Gaussian-process model of a hybrid's correction to the bands, 3 runs: 1 to 2 s each on 4 vCPUs (AMD EPYC), summing to 4 s.", "HSE06+SOC single point with band energies, 2 runs (4 atoms, 144 k-points, light settings): 2.6 min (bands at 20 k-points) and 3.8 min (bands at 28 k-points) on 16 vCPUs.", "BoltzTraP2, band interpolation and Boltzmann transport (4 atoms, 12 bands, 115 irreducible k-points): 10 s on 4 vCPUs (AMD EPYC).", "BoltzTraP2, band interpolation and search for valleys (4 atoms, 12 bands, 115 irreducible k-points): 5 s on 4 vCPUs (AMD EPYC).", "Together these used 1.8 vCPU-hours."]}}